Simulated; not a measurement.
{"formula": "Zr2Zn", "space_group": "I4/mmm", "property": "core-level binding energy in X-ray photoemission", "of": {"line": "Zr 3d5/2"}, "method": {"name": "HSE06 without the valence electrons' spin–orbit coupling, with a core electron lifted to the Fermi level on one atom in a supercell of 27 atoms, and the valence electrons relaxed (ΔSCF)", "program": "dft", "known_error": "In our tests without moments, this calculation in HSE06 put 15 measured lines of elements past Ti too low by 0.4 to 2.8 eV, so only differences between one element's crystals should be set against measurements."}, "notes": ["The energies are the calculation's own, with no measured line to set their scale. In the supercell, the DFT code's search for a lower state of the electrons was off. Satellites, vibrations and surfaces are left out."], "values": {"binding_energy_from_the_fermi_level_eV": 178.01, "counted_from": "the Fermi level"}, "structure": {"cell": {"a": 3.289, "c": 11.32}, "sites": [["Zr", "4e", 0, 0, 0.3439], ["Zn", "2a", 0, 0, 0]], "relaxed_in": "r²SCAN", "starting_structure": "a calculated one from the Materials Project"}, "ground_state": {"method": "r²SCAN", "program": "dft", "energy_above_hull_meV_per_atom": 18, "magnetic_order": "none"}, "notes_on_the_results": {"notes": ["The same calculation in plain r²SCAN gives 179.34 eV. Part of that difference is the core's own, and alike in all of the element's crystals."]}, "run_times": {"this_property": ["HSE06 single point (3 atoms, 675 k-points): 55 s on 16 vCPUs (AMD EPYC).", "HSE06 ΔSCF core-level binding energy from a ground state and a spin-polarised core-hole run (27 atoms, 75 k-points): 16 min on 32 vCPUs (AMD EPYC).", "r²SCAN single point (3 atoms, 675 k-points): 11 s on 4 vCPUs (Intel Xeon).", "r²SCAN ΔSCF core-level binding energy from a ground state and a spin-polarised core-hole run (27 atoms, 75 k-points): 67 s on 16 vCPUs (AMD EPYC).", "Together these used 8.8 vCPU-hours."]}}